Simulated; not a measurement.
{"formula": "BaRu2As2", "space_group": "I4/mmm", "property": "dilute substitutional solute", "of": {"solute": "V"}, "method": {"name": "r²SCAN supercell, relaxed in a fixed cell and corrected for its strain", "program": "dft", "known_error": "In pure non-magnetic metals, plain r²SCAN missed 22 measured heats of solution by 0.13 eV on average and up to 0.5, 32 changes of volume by 0.6 Å³ and up to 3.8, with transition metals' the worst, and 18 bindings with a vacancy by 0.07 eV and up to 0.2, and all three heats at saturation were 0.3 to 0.7 eV too high; no compound was checked."}, "notes": ["One atom of V took the place of one of Ru or Ba or As in a supercell of 50 atoms that repeats every 9.3 Å, and the atoms were relaxed in the fixed cell. Each of three unlike sites was calculated."], "caution": "Some of these results are doubtful; see the notes after them.", "structure": {"cell": {"a": 4.163, "c": 12.396}, "sites": [["Ba", "2a", 0, 0, 0], ["Ru", "4d", 0, 0.5, 0.25], ["As", "4e", 0, 0, 0.349]], "relaxed_in": "r²SCAN", "starting_structure": "a calculated one from the Materials Project"}, "values": {"replaces": "Ru", "heat_of_solution_from_its_element_eV": -0.07, "chemical_potential_of_the_replaced_atom_for_that_heat_from_its_element_eV": -0.48, "heat_of_solution_at_saturation_eV": 0.58, "change_of_volume_Å3_per_solute_atom": 1.4, "solute_moment_μB": 1.9}, "ground_state": {"method": "r²SCAN", "program": "dft", "energy_above_hull_meV_per_atom": 0, "magnetic_order": "none"}, "notes_on_the_results": {"notes": ["Its heat of solution on Ru is −0.07 eV, counted from bcc V (space group Im-3m), so dissolving it gives off heat. That is for the growth of the host that favours the solute most, with a chemical potential, counted from the element at 0 K, of −0.48 eV for Ru, in equilibrium with solid RuAs₂ from the Materials Project and solid Ba₃As₄ (structure by analogy). The heat would be 1.25 eV on Ba and 1.33 eV on As, in the growth that favours each. So those differences needn't be site preferences. The V prefers the site of Ru to that of Ba by 1.80 eV where the host is grown poorest in Ru, the site of Ru to that of Ba by 0.83 eV where it is poorest in Ba, and the site of Ru to that of As by 0.91 eV where it is poorest in As. At saturation the heat on Ru is 0.58 eV, with chemical potentials, counted from the elements at 0 K, of −0.43 eV for V and −0.26 eV for Ru, in equilibrium with solid BaV₂As₂ (structure by analogy). That heat depends on how stable solid BaV₂As₂ really is, for which only a predicted structure was used. The higher the heat at saturation, the less dissolves.", "With the V on Ru, relaxing moves the nearest atoms: 4 As by 0.05 Å outwards. The V stays on the site, and as nearest neighbours has 4 As at 2.47 Å and 4 Ru at 2.93 Å. By the cell's stress and the host's bulk modulus, each atom of V would swell the crystal by 1.4 Å³, or 6% of a mean atom's volume. The V has a moment of 1.89 μB. A real solute's may fluctuate or be screened, which this calculation can't show, and its size and heat depend on it. The cell has a net moment of 2.99 μB, along the solute's. The host's largest moments, up to 0.12 μB, are on 4 Ru at 2.9 Å from the solute's site.", "On Ba the V would change the volume by −2.7 Å³, ends 1.51 Å off the site, has a moment of 2.30 μB, and has 4 Ru at 2.64 Å and 5 As at 2.92 to 2.97 Å. On As it would change the volume by −1.6 Å³, has next to no moment, and has 4 Ru at 2.33 Å.", "No site between the atoms was calculated. Each cell was relaxed again after the V had been pushed 0.3 Å off its place, so that no symmetry could hold it. That lowered the cell's energy by 1.02 eV for the lone V on Ba, and the results above are for that form. A lower form may still have been missed. Zero-point motion and the entropy of vibrations are left out."]}, "run_times": {"this_property": ["Choice of a supercell: 4 s on 16 vCPUs (AMD EPYC).", "r²SCAN single point, 11 runs: from 41 s (5 atoms, 1,750 k-points) to 15 min (50 atoms, 175 k-points, spin-polarised) on 16 vCPUs (AMD EPYC), summing to 56 min.", "r²SCAN relaxation in a fixed cell, 14 runs (50 atoms, 18 k-points): from 34 s (4 steps) to 8.2 min (spin-polarised, 12 steps) on 16 vCPUs, summing to 34 min.", "Together these used 24 vCPU-hours.", "Its runs, timed or not, include those on the perfect crystal, but not any shared ones behind its elements' energies and its competing phases."]}}